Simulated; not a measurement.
{"formula": "Li3LaU2Se6", "space_group": "C2/m", "property": "band gap", "method": {"name": "HSE06, without phonons or spin–orbit coupling", "program": "dft", "known_error": "We have no test on such magnets, and in our tests on four magnetic dioxides of actinides HSE06 missed the measured gap by 0.3 eV on average."}, "notes": ["The least direct gap is taken within one spin.", "HSE06 with spin–orbit coupling isn't set up here for magnets.", "Spin–orbit coupling, which is left out, splits a partly filled f shell, and may change this gap markedly.", "Coordinates of k are in the reciprocal axes of the conventional cell.", "The remaining notes are on the crystal's structure and ground state.", "A partly filled 5f shell has several states in r²SCAN, and a calculation can end in one that is up to 0.1 eV per atom above the lowest, with another gap and another ranking of the magnetic orders.", "The ground state's moments on uranium are the spins alone, without the orbital moments that spin–orbit coupling brings. The real moments on uranium, and their order, may be quite different, or they may vanish.", "r²SCAN puts the filled 5f levels of uranium too high and the empty ones too low, so the real gap may be much wider than r²SCAN's.", "r²SCAN can choose the wrong magnetic order, or give one to a crystal that really has none."], "caution": "The crystal's structure or ground state is in some doubt; see the notes after the results.", "values": {"band_gap_eV": 0.68, "gap_type": "indirect", "valence_top_at": "Γ", "conduction_bottom_at": "zone-boundary point k = (0, 1, 0)", "least_direct_gap_eV": 0.79, "least_direct_gap_at": "zone-boundary point k = (0, 1, 0)", "band_gap_with_spin_orbit_eV": null}, "structure": {"cell": {"a": 7.304, "b": 12.654, "c": 6.971, "beta": 110.39}, "sites": [["Li", "2a", 0, 0, 0], ["Li", "4g", 0, 0.3297, 0], ["La", "2d", 0, 0.5, 0.5], ["U", "4h", 0, 0.1663, 0.5], ["Se", "4i", 0.2469, 0, 0.7602], ["Se", "8j", 0.2444, 0.1699, 0.2418]], "relaxed_in": "r²SCAN", "starting_structure": "a calculated one from the Alexandria database"}, "ground_state": {"method": "r²SCAN", "program": "dft", "energy_above_hull_meV_per_atom": 29, "band_gap_eV": 0.08, "band_gap_with_spin_orbit_eV": 0.0, "magnetic_order": "ferromagnetic", "kind_of_order_is_decided_in_this_method": false}, "notes_on_the_results": {"notes": ["Both edges belong to the majority spin.", "The remaining notes are on the crystal's structure and ground state.", "The magnetic order is undecided, since an order that lay near or below parallel spins in rougher runs has no final run on this structure.", "A distortion to a lower symmetry shifts atoms by up to 0.01 Å, which is averaged out in the structure that is given."]}, "run_times": {"this_property": ["HSE06 single point with band energies, 3 runs (12 atoms, 3×3×3 k-mesh, spin-polarised): from 16 min to 52 min (both of those: bands at 9 k-points) on 16 vCPUs, summing to 85 min.", "PBEsol+U single point, with its SCF unconverged (12 atoms, 8 k-points, spin-polarised): 80 s on 4 vCPUs (Intel Xeon).", "PBEsol+U single point, 2 runs (12 atoms, 8 k-points, spin-polarised): 19 s to 7.1 min each on 4 vCPUs (Intel Xeon).", "PBEsol+U search for the lowest filling of the orbitals (12 atoms, 8 k-points, spin-polarised, light settings): 5.4 min on 4 vCPUs (Intel Xeon).", "Together these used 24 vCPU-hours."]}}